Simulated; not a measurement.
{"formula": "LiGe2N3", "space_group": "Cmc2_1", "property": "Bader charges", "method": {"name": "r²SCAN, with Bader's analysis of the density", "program": "our DFT code", "known_error": "In our tests on over 100 crystals, our DFT code's and VASP's mean charges of an element differed by 0.01 e in the median, and by about 0.3 e at most, in perchlorates, where our DFT code's match a calculation with all the electrons."}, "notes": ["A Bader charge is not an oxidation state: in a salt it's usually smaller, and in an alloy it also counts how the atoms share the space.", "Our own script averages the atoms' charges, and gives any maximum of the density on a bond between two like atoms of a non-metal or metalloid to those atoms.", "The remaining notes are on the crystal's structure and ground state.", "The gap in r²SCAN is typically 20 to 30% too narrow, by our tests."], "values": {"mean_charges_e": {"Li": 0.88, "Ge": 2.11, "N": -1.7}, "mean_basin_volumes_Å3": {"Li": 3.2, "Ge": 8.7, "N": 15.3}}, "structure": {"cell": {"a": 9.542, "b": 5.514, "c": 5.046}, "sites": [["Li", "4a", 0, 0.158, 0], ["Ge", "8b", 0.1635, 0.3332, 0.4952], ["N", "4a", 0, 0.2016, 0.5971], ["N", "8b", 0.1874, 0.3518, 0.1269]], "relaxed_in": "r²SCAN", "starting_structure": "a calculated one from the Materials Project"}, "ground_state": {"method": "r²SCAN", "program": "our DFT code", "energy_above_hull_meV_per_atom": 0, "magnetic_order": "none"}, "run_times": {"this_property": ["Our DFT code, r²SCAN single point with Bader charges (12 atoms, 288 k-points): 19 s on 4 vCPUs (AMD EPYC)."]}}